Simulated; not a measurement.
{"formula": "Cu6AlSn", "space_group": "P-6m2", "property": "plasma frequency and Fermi velocity", "method": {"name": "r²SCAN", "program": "The DFT code and BoltzTraP2 26.3.1", "known_error": "In our tests on 28 metals, its plasma frequencies missed the measured ones by 13% in the median and were mostly too high, most of all in the magnets Fe and FeSn, at 1.7 and 2.6 times the measured."}, "notes": ["BoltzTraP2 interpolated the bands from 869 irreducible k-points. The sums over the Fermi surface are at 300 K, without spin–orbit coupling. The plasma frequency is Drude's, unscreened. All electrons are taken to have one mean free path λ, which isn't calculated. Correlations that make electrons heavier are left out.", "The remaining notes are on the crystal's structure and ground state.", "r²SCAN puts grey tin, the reference for Sn, about 0.1 eV per atom too far below white tin, the metal (against the real difference in Mehl et al., arXiv:2010.07168). So a metal's formation energy can be about 0.1 eV too high for each Sn atom, as our fit to measured intermetallics also finds, with a wide scatter. That changes its energy above the hull only where elemental Sn is a competing phase."], "values": {"plasma_frequency_eV": 7.77, "rms_fermi_velocity_1e5_m_per_s": 10.3, "resistivity_times_mean_free_path_1e-16_ohm_m2": 8.62, "lowest_plasma_frequency_eV": 7.57, "highest_plasma_frequency_eV": 8.15, "resistivity_times_mean_free_path_along_best_axis_1e-16_ohm_m2": 7.92, "resistivity_times_mean_free_path_along_worst_axis_1e-16_ohm_m2": 9.03}, "structure": {"cell": {"a": 5.338, "c": 4.235}, "sites": [["Cu", "3j", 0.5096, 0.4904, 0], ["Cu", "3k", 0.833, 0.167, 0.5], ["Al", "1a", 0, 0, 0], ["Sn", "1d", "1/3", "2/3", 0.5]], "relaxed_in": "r²SCAN", "starting_structure": "a calculated one from the Alexandria database"}, "ground_state": {"method": "r²SCAN", "program": "dft", "energy_above_hull_meV_per_atom": 45, "magnetic_order": "none"}, "notes_on_the_results": {"notes": ["The plasma frequency is 7.57 eV in the ab plane and 8.15 along c, with a root mean square of 7.77. On their own k-mesh, these sums have 0.29 states per eV and atom at the Fermi level.", "The resistivity times λ is 9.03 × 10⁻¹⁶ Ω m² in the ab plane and 7.92 along c, with a harmonic mean of 8.62.", "The remaining notes are on the crystal's structure and ground state.", "The crystal's relaxation began in space group Amm2 with 8 atoms in the primitive cell, and ended within 0.03 Å of the higher symmetry of space group P-6m2."]}, "run_times": {"this_property": ["r²SCAN single point with band energies (8 atoms, 420 k-points, bands at 135 k-points): 34 s on 4 vCPUs (Intel Xeon).", "r²SCAN single point with band energies, 4 runs (8 atoms, 420 k-points): from 13 s (bands at 325 k-points) to 18 s (bands at 869 k-points) on 16 vCPUs (AMD EPYC), summing to 63 s.", "BoltzTraP2, band interpolation and Boltzmann transport, 3 runs (8 atoms, 5 bands): from 8 s (325 irreducible k-points) to 11 s (135 irreducible k-points) on 4 vCPUs (AMD EPYC), summing to 29 s.", "Together these used 21 vCPU-minutes."]}}